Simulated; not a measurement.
{"formula": "C21H19N3O4", "space_group": "P1", "property": "effective masses", "method": {"name": "r²SCAN+rVV10 without spin–orbit coupling or phonons, as the bare bands' conductivity masses, averaged over each edge's carriers at 300 K", "program": "The DFT code and BoltzTraP2 26.3.1"}, "notes": ["A carrier's mass is the harmonic mean over directions.", "The distance to the next band is the least at one k-point, among the states within 0.1 eV of the edge.", "A density-of-states mass gives the effective density of states at 300 K, and can lie under the conductivity mass where a band isn't parabolic.", "Values are capped at 50 mₑ. A heavier mass is only rough, and the interpolation's noise can make it far too light.", "Coordinates of k are in the reciprocal axes of the conventional cell.", "The remaining notes are on the crystal's structure and ground state.", "In a crystal of molecules, the gap in r²SCAN+rVV10 was typically 35 to 45% narrower than by G₀W₀ in our tests."], "values": {"electron_mass_mₑ": 6.0, "electron_masses_by_direction_mₑ": {"at 26° from a": 4.2, "at 17° from [1−11]": 4.8, "at 9° from [011]": 18}, "electron_density_of_states_mass_mₑ": 7.0, "effective_density_of_conduction_states_at_300_K_per_cm3": 4.7e+20, "conduction_bottom_at": "near k = (−0.43, 0.27, 0.5)", "distance_to_the_next_conduction_band_eV": 0.02, "hole_mass_mₑ": 12, "hole_masses_by_direction_mₑ": {"at 5° from [110]": 6.6, "at 22° from [1−10]": 10, "at 2° from the normal to the ab plane": "over 50"}, "hole_density_of_states_mass_mₑ": 10, "effective_density_of_valence_states_at_300_K_per_cm3": 8e+20, "valence_top_at": "zone-boundary point k = (0.5, 0.5, 0.5)", "distance_to_the_next_valence_band_eV": 0.16}, "structure": {"cell": {"a": 5.069, "b": 8.115, "c": 11.326, "alpha": 71.83, "beta": 87.27, "gamma": 76.86}, "sites": [["C", "1a", 0, 0, 0], ["C", "1a", -0.0132, 0.1795, 0.2951], ["C", "1a", 0.0387, 0.8182, 0.0614], ["C", "1a", 0.0246, -0.0023, 0.3522], ["C", "1a", 0.1749, 0.2475, 0.2112], ["C", "1a", 0.2486, 0.8843, 0.3237], ["C", "1a", 0.3257, 0.5003, 0.8358], ["C", "1a", 0.3404, 0.975, 0.7223], ["C", "1a", 0.4087, 0.1324, 0.1894], ["C", "1a", 0.4449, 0.9499, 0.2452], ["C", "1a", 0.4616, 0.5937, 0.4471], ["C", "1a", 0.5028, 0.4115, 0.4662], ["C", "1a", 0.6217, 0.6549, 0.5128], ["C", "1a", 0.6423, 0.9876, 0.8723], ["C", "1a", 0.6735, 0.8072, 0.9355], ["C", "1a", 0.7098, 0.2989, 0.5481], ["C", "1a", 0.8047, 0.0846, 0.9061], ["C", "1a", 0.8222, 0.5301, 0.5924], ["C", "1a", 0.8719, 0.7229, 0.0296], ["C", "1a", 0.885, 0.5317, 0.0962], ["C", "1a", 0.99, 0.5939, 0.6676], ["H", "1a", 0.1261, 0.0759, 0.0251], ["H", "1a", 0.1916, 0.7534, 0.1348], ["H", "1a", 0.1877, 0.3377, 0.7467], ["H", "1a", 0.2108, 0.613, 0.863], ["H", "1a", 0.1967, 0.9109, 0.784], ["H", "1a", 0.2314, 0.0698, 0.6396], ["H", "1a", 0.2986, 0.4814, 0.1218], ["H", "1a", 0.3766, 0.3841, 0.9179], ["H", "1a", 0.3755, 0.3609, 0.4181], ["H", "1a", 0.5138, 0.5335, 0.7943], ["H", "1a", 0.4997, 0.8763, 0.698], ["H", "1a", 0.5599, 0.1854, 0.1277], ["H", "1a", 0.5474, 0.7294, 0.9135], ["H", "1a", 0.6221, 0.8599, 0.2251], ["H", "1a", 0.5902, 0.794, 0.5052], ["H", "1a", 0.7498, 0.156, 0.5649], ["H", "1a", 0.7813, 0.2243, 0.855], ["H", "1a", 0.8098, 0.2692, 0.3141], ["H", "1a", 0.8822, 0.9424, 0.4183], ["O", "1a", 0.2588, 0.7024, 0.3671], ["O", "1a", 0.4596, 0.0785, 0.7779], ["O", "1a", 0.6823, 0.469, 0.1027], ["O", "1a", 0.9604, 0.7537, 0.6551], ["N", "1a", 0.13, 0.4316, 0.1477], ["N", "1a", 0.1617, 0.4635, 0.7506], ["N", "1a", 0.87, 0.3551, 0.61]], "relaxed_in": "r²SCAN+rVV10", "starting_structure": "a measured one from the Crystallography Open Database"}, "ground_state": {"method": "r²SCAN+rVV10", "program": "dft", "energy_above_hull_meV_per_atom": 208, "magnetic_order": "none"}, "notes_on_the_results": {"notes": ["Holes, whose edge lies at the zone-boundary point k = (0.5, 0.5, 0.5): 6.62 mₑ at 5° from [110], 10.1 at 22° from [1−10] and 180 at 2° from the normal to the ab plane, with a harmonic mean of 11.7. Their density-of-states mass, with all bands and valleys, is 10.1 mₑ. At the edge's own wavevector, the next band lies 0.26 eV lower. Among the states within 0.1 eV of the edge, that vertical distance falls to about 0.16 eV."], "on_the_method": {"known_error": "We have no test on crystals of molecules or on bands as narrow as its electrons' and holes', whose masses depend strongly on the functional, and whose real carriers often hop as small polarons."}}, "run_times": {"this_property": ["r²SCAN+rVV10 single point with band energies, 6 runs (47 atoms, 24 k-points): from 13 s (bands at 1 k-point) to 93 s (bands at 320 k-points) on 16 vCPUs (Intel Xeon), summing to 5.2 min.", "BoltzTraP2, band interpolation and Boltzmann transport (47 atoms, 4 bands, 353 irreducible k-points): 6 s on 4 vCPUs (AMD EPYC).", "Together these used 84 vCPU-minutes."]}}